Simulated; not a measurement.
{"formula": "Au2P3", "space_group": "C2/m", "property": "surface energy and work function", "of": {"face": "(1 1 0)", "termination": "half a plane of Au, with Au at 0.57 Å and P at 1.08 Å beneath it as cut"}, "method": {"name": "r²SCAN on a slab", "program": "dft", "known_error": "In our r²SCAN tests, work functions were 0.2 eV too low on average and up to 0.7 (37 faces of 16 crystals), and five elements' mean surface energies within 21% of measurement; compounds' are untested."}, "notes": ["The surface stress is rough: in our test on one face of a metal, it went from 0.8 to 1.9 N/m with the mesh and the thickness.", "The cut leaves half of one plane on each side, and a face that ends in a whole plane can have very different values.", "The cut breaks 8.2 Au–P (2.34 to 2.35 Å) and 2.7 Au–Au (2.95 Å) bonds per nm², besides 5.4 Au–P (3.09 Å) contacts, for the two new faces together.", "The slab is bare and stoichiometric. A learned potential (PET-OMat) chose its cut and starting positions, from which r²SCAN relaxed it. A reconstruction may have been missed, and no other thickness was tried.", "The values leave out spin–orbit coupling."], "caution": "Some of these results are doubtful; see the notes after them.", "values": {"surface_energy_J_per_m2": 0.93, "work_function_eV": null, "tensile_surface_stress_averaged_over_directions_N_per_m": 0.4, "outer_atoms_move_out_from_slab_middle_A": {"Au": -1.1}}, "structure": {"cell": {"a": 5.892, "b": 14.453, "c": 4.736, "beta": 107.67}, "sites": [["Au", "4e", 0.25, 0.25, 0], ["Au", "4h", 0, 0.1099, 0.5], ["P", "4i", 0.318, 0, 0.0327], ["P", "8j", 0.1714, 0.378, 0.6789]], "relaxed_in": "r²SCAN", "starting_structure": "a measured one from the Crystallography Open Database", "slab": {"atoms": 60, "thickness_A": 15.7, "surface_cell": {"a": 7.8, "b": 9.47, "gamma": 83.4}}}, "ground_state": {"method": "r²SCAN", "program": "dft", "energy_above_hull_meV_per_atom": 0, "magnetic_order": "none"}, "notes_on_the_results": {"notes": ["The crystal has next to no gap, but the slab has one of 0.74 eV, and its Fermi level is taken at the middle of that. So its levels are unreliable, and aren't given as values.", "Relaxing forms new Au–P bonds of 2.31 Å in place of severed ones.", "It moves Au atoms by up to 2.7 Å, so the values are of a face that has rearranged, and may no longer end as it was cut.", "The remaining notes are on the crystal's structure and ground state.", "The ground state's bands, in r²SCAN, touch or overlap only slightly, and that functional can close a real gap."]}, "run_times": {"this_property": ["The learned potential PET-OMat, first guess at the structure, which DFT may not use (10 atoms): 7 s on 4 vCPUs (Intel Xeon).", "The learned potential PET-OMat, screening and relaxations of candidate slabs, 3 runs (at most 112 atoms): from 52 s (1 face) to 6.7 min (13 faces) on 16 vCPUs (AMD EPYC), summing to 9.0 min.", "r²SCAN relaxation in a fixed cell, 5 runs (cell with vacuum): from 42 s (20 atoms, 56 k-points, 5 steps) to 5.1 min (80 atoms, 15 k-points, 9 steps) on 16 vCPUs (AMD EPYC), summing to 11 min.", "r²SCAN single point, 10 runs: from 32 s (10 atoms, 1,080 k-points) to 2.0 min (80 atoms, 28 k-points, cell with vacuum) on 16 vCPUs (AMD EPYC), summing to 12 min.", "r²SCAN single point with band energies, 2 runs (cell with vacuum): 85 s (20 atoms, 120 k-points, bands at 38 k-points) and 2.3 min (60 atoms, 42 k-points, bands at 17 k-points) on 16 vCPUs (AMD EPYC).", "Together these used 9.4 vCPU-hours.", "These runs were for 5 cuts of its faces together."]}}